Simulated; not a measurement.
{"formula": "Cu2InF8", "space_group": "I422", "property": "a calculation that gave no result", "of": {"calculation": "magnetocrystalline anisotropy", "settings": {"functional": "r2SCAN", "self-consistent": false}}, "method": {"name": "magnetocrystalline anisotropy, for the crystal as relaxed in r²SCAN", "program": "dft"}, "notes": ["The remaining notes are on the crystal's structure and ground state.", "Without a U, r²SCAN can turn an insulating oxide or halide with moments into a metal.", "r²SCAN can give a metal moments that are too large, or that the real one lacks, and can choose the wrong order."], "structure": {"cell": {"a": 5.256, "c": 9.776}, "sites": [["Cu", "4d", 0, 0.5, 0.25], ["In", "2a", 0, 0, 0], ["F", "16k", 0.1618, 0.3088, 0.8785]], "relaxed_in": "r²SCAN", "starting_structure": "a calculated one from the Alexandria database"}, "ground_state": {"method": "r²SCAN", "program": "dft", "energy_above_hull_meV_per_atom": 93, "magnetic_order": "ferromagnetic"}, "notes_on_the_results": {"notes": ["The anisotropy is not settled, since the spins' response to spin–orbit coupling could not be solved.", "The remaining notes are on the crystal's structure and ground state.", "The ground state's Fermi level lies about 0.3 eV above a gap of about 0.3 eV, with 1 electron between them for every 11 atoms, and about 0.3 eV below a gap of about 0.8 eV, with 1 hole between them for every 11 atoms."]}, "run_times": {"this_calculation": ["r²SCAN single point with force-theorem magnetic anisotropy, stopped by an error (11 atoms, 7×7×7 k-mesh, spin-polarised): 27 s on 16 vCPUs (Intel Xeon)."]}}